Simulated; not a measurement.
{"formula": "Y2Mo4O15", "space_group": "P2_1/c", "property": "point defect", "of": {"defect": "Mo on Y's site"}, "method": {"name": "HSE06 supercell at one k-point, with the atoms held where r²SCAN left them after a search in PBEsol, and corrected for its size", "program": "VASP 6.6.1, with our DFT code for the band gap and the permittivities, and pydefect 0.10.1 for the correction"}, "notes": ["Charges from +3 to −1 were calculated, in a supercell of 84 atoms whose images lie 11.0 Å apart. There, at one mean-value k-point, away from Γ, VASP relaxed 21 defect structures with PBEsol, and then, with r²SCAN, the best at each charge that the defect held. A relaxation stops, often at its first step in the second functional, once it is predicted to gain under 4 meV more in the first or 8 meV in the second, and that gain is counted. One that runs out of steps may have up to 50 meV left. The size correction (after Kumagai and Oba) uses a static permittivity of 8.0 to 9.1 by axis.", "VASP then ran HSE06 on five of the defect's structures and on the perfect cell, with the atoms held. Those are the states that were stable in r²SCAN or might become so, with any other spin that lay lowest in PBEsol but that neither of the two could hold, and the hybrid hasn't tested any other charge. The valence-band top is the perfect cell's highest level, moved by r²SCAN's step from its k-point to the true top, and the gap of 4.8 eV is HSE06's by our DFT code.", "Where Mo has a partly filled d or f shell, its levels are less sure, since its structures and spins come from semilocal functionals, and a hybrid too can misplace such a shell.", "Each charge's spin was chosen at a k-point that splits degenerate levels, and in PBEsol unless another came close there, so a higher one may be the true one. Only the nearest neighbours are listed, so longer bonds may be left out.", "The remaining notes are on the crystal's structure and ground state.", "In a wide-gap oxide of Ti, V, Nb, Ta, Mo or W, the gap in r²SCAN is typically 0 to 15% below the measured edge of absorption, by our tests."], "caution": "Some of these results are doubtful; see the notes after them.", "structure": {"cell": {"a": 6.818, "b": 9.605, "c": 10.587, "beta": 105.27}, "sites": [["Y", "4e", 0.2892, 0.0231, 0.7246], ["Mo", "4e", 0.1196, 0.0962, 0.1551], ["Mo", "4e", 0.4195, 0.7435, 0.9893], ["O", "2a", 0, 0, 0], ["O", "4e", 0.0523, 0.0292, 0.2914], ["O", "4e", 0.1108, 0.2227, 0.6461], ["O", "4e", 0.2557, 0.6352, 0.3843], ["O", "4e", 0.2814, 0.6529, 0.0821], ["O", "4e", 0.3767, 0.0567, 0.1812], ["O", "4e", 0.3802, 0.168, 0.9006], ["O", "4e", 0.4791, 0.1266, 0.6039]], "relaxed_in": "r²SCAN", "starting_structure": "a measured one from the Crystallography Open Database"}, "values": {"host_band_gap_eV": 4.8, "stable_charges": [3, 2, 1, 0, -1], "transition_levels": [{"charges": "+3/+2", "above_valence_band_eV": 1.49, "below_conduction_band_eV": 3.31}, {"charges": "+2/+1", "above_valence_band_eV": 2.16, "below_conduction_band_eV": 2.64}, {"charges": "+1/0", "above_valence_band_eV": 3.46, "below_conduction_band_eV": 1.34}, {"charges": "0/-1", "above_valence_band_eV": 4.43, "below_conduction_band_eV": 0.36}]}, "ground_state": {"method": "r²SCAN", "program": "our DFT code", "energy_above_hull_meV_per_atom": 0, "magnetic_order": "none"}, "notes_on_the_results": {"notes": ["As the Fermi level rises through the gap, the defect's charge goes from +3 to +2, then +1, then 0, then −1. (+3/+2) lies 1.49 eV above the valence-band top and 3.31 eV below the conduction-band bottom. (+2/+1) lies 2.16 eV above the valence-band top and 2.64 eV below the conduction-band bottom. (+1/0) lies 3.46 eV above the valence-band top and 1.34 eV below the conduction-band bottom. (0/−1) lies 4.43 eV above the valence-band top and 0.36 eV below the conduction-band bottom.", "Counting from the valence-band top, the study from r²SCAN's energies, in the same gap, has (+3/+2) at 1.70 eV; (+2/+1) at 2.31 eV; (+1/0) at 3.49 eV; (0/−1) at 4.36 eV. Not all of that study's levels are settled.", "At a charge of +3, it has 7 O at 1.89 to 2.17 Å, where Y had 7 O at 2.26 to 2.36 Å. At a charge of +2, with one unpaired electron and 83% of the atoms' spin on one Mo, it has 7 O at 1.95 to 2.14 Å, where Y had 7 O at 2.26 to 2.36 Å. At a charge of +1, with two unpaired electrons and 85% of the atoms' spin on one Mo, it has 7 O at 2.03 to 2.14 Å, where Y had 7 O at 2.26 to 2.36 Å. At a charge of 0, with three unpaired electrons and 78% of the atoms' spin on one Mo, it has 6 O at 1.98 to 2.37 Å, where Y had 7 O at 2.26 to 2.36 Å (of which 1 O is now 2.60 Å away), and lies 0.4 Å off the site. At a charge of −1, with two unpaired electrons and 65% of the atoms' spin on one Mo, it has 6 O at 1.93 to 2.50 Å, where Y had 7 O at 2.26 to 2.36 Å (of which 1 O is now 2.58 Å away), and lies 0.4 Å off the site.", "At a charge of −1, HSE06 leaves a force of 1.1 eV/Å, net of any in the perfect cell, on an atom, so that state might gain up to some tenths of an eV by relaxing.", "In the study in r²SCAN, the last electron at a charge of −1 is bound hardly more deeply, if at all, than one that traps itself in the perfect crystal, which gains 0.68 eV with its self-interaction avoided. So it may belong or pass to the host, and that charge may not be stable. In such a compound of Mo, HSE06's gap may be too wide as well as too narrow, and the levels' depths err with it."], "on_the_method": {"known_error": "This sort of defect wasn't checked systematically, but donors' levels deeper than 0.1 eV were 0.3 eV from measured ones on average, and anion vacancies' 0.5 eV."}}, "run_times": {"this_property": ["Our DFT code, r²SCAN single point (42 atoms, 20 k-points): 65 s on 4 vCPUs (Intel Xeon Platinum 8259CL).", "Our DFT code, HSE06 single point with band energies (42 atoms, 12 k-points, bands at 2 k-points): 2.4 min on 32 vCPUs (AMD EPYC).", "Our DFT code, r²SCAN single point with band energies (42 atoms, 36 k-points, bands at 4 k-points): 15 s on 16 vCPUs (AMD EPYC).", "Our DFT code, r²SCAN DFPT Γ-point phonons, permittivity and Born charges with their ground state (42 atoms, 20 k-points, further k-points of its own for the field's response): 2.8 min on 16 vCPUs (AMD EPYC).", "pydefect, finite-size charge corrections, 25 runs: 2 to 3 s each on 4 vCPUs, summing to 66 s.", "Its runs, timed or not, include those on the perfect crystal, and the semilocal search for the defect's structures."]}}